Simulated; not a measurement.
{"formula": "Li2HPO4", "space_group": "Pmn2_1", "property": "band gap", "method": {"name": "HSE06, without phonons or spin–orbit coupling, but for the values that name the coupling", "program": "dft"}, "notes": ["Coordinates of k are in the reciprocal axes of the conventional cell."], "structure": {"cell": {"a": 6.441, "b": 5.146, "c": 4.75}, "sites": [["Li", "4b", 0.2373, 0.1652, 0], ["H", "2a", 0, 0.4939, 0.4141], ["P", "2a", 0, 0.6642, 0.9897], ["O", "2a", 0, 0.3784, 0.9152], ["O", "2a", 0, 0.6706, 0.3392], ["O", "4b", 0.1962, 0.8075, 0.9041]], "relaxed_in": "r²SCAN", "starting_structure": "a calculated one from the Alexandria database"}, "values": {"band_gap_eV": 7.11, "gap_type": "indirect", "valence_top_at": "zone-boundary point k = (0, 0.5, 0)", "conduction_bottom_at": "Γ", "least_direct_gap_eV": 7.19, "least_direct_gap_at": "Γ", "band_gap_with_spin_orbit_eV": 7.11}, "ground_state": {"method": "r²SCAN", "program": "dft", "energy_above_hull_meV_per_atom": 35, "band_gap_eV": 5.92, "magnetic_order": "none"}, "notes_on_the_results": {"notes": ["Spin–orbit coupling doesn't change the gap in r²SCAN on this structure, and so is taken not to change HSE06's."], "on_the_method": {"known_error": "In our tests on 19 crystals other than halides to which it gave over 6 eV, HSE06 missed the measured gap, mostly an edge of absorption, by 0.65 eV on average, and was usually too narrow."}}, "run_times": {"this_property": ["HSE06 single point with band energies (16 atoms, 36 k-points, bands at 6 k-points): 12 s on 16 vCPUs (Intel Xeon).", "r²SCAN+SOC single point with band energies (16 atoms, 72 k-points, with a search for the band edges over many further k-points): 23 s on 16 vCPUs (Intel Xeon).", "Together these used 9.3 vCPU-minutes.", "Of these, the runs added for a study of the band edges with spin–orbit coupling (methods run: r²SCAN+SOC) used 6.1 vCPU-minutes.", "A calculation may also rest on runs that weren't added for it."]}}